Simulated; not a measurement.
{"formula": "AgCuZnGeTe4", "space_group": "I-4", "property": "surface energy and work function", "of": {"face": "(1 0 1)", "terminations": ["Ag, with Te at 0.75 Å and Zn at 1.36 Å beneath it as cut", "Te, with Ge at 0.59 Å beneath it as cut"]}, "method": {"name": "r²SCAN+rVV10 on a slab", "program": "dft", "known_error": "In our r²SCAN tests, work functions were 0.2 eV too low on average and up to 0.7 (37 faces of 16 crystals), and five elements' mean surface energies within 21% of measurement; compounds' are untested."}, "notes": ["The surface stress is rough: in our test on one face of a metal, it went from 0.8 to 1.9 N/m with the mesh and the thickness.", "The cut breaks 4.8 Ag–Te (2.72 Å), 2.4 Ge–Te (2.64 Å) and 2.4 Zn–Te (2.67 Å) bonds per nm², for the two new faces together.", "The slab's two sides differ, so its energy and stress are their means, and any pair of numbers is in the order of the terminations.", "The slab is bare and stoichiometric. A learned potential (PET-OMat) chose its cut and starting positions, from which r²SCAN+rVV10 relaxed it, with its middle held. A reconstruction may have been missed, and no other thickness was tried.", "The values leave out spin–orbit coupling.", "The remaining notes are on the crystal's structure and ground state.", "r²SCAN+rVV10 puts Cu's and Ag's filled d levels too high, so such a compound's gap is typically 0.6 to 1.1 eV too narrow, and can close."], "caution": "Some of these results are doubtful; see the notes after them.", "values": {"mean_surface_energy_J_per_m2": 0.53, "work_function_eV": null, "mean_tensile_surface_stress_averaged_over_directions_N_per_m": 0.2, "outer_atoms_move_out_from_slab_middle_A": [{"Ag": -1.01}, {"Te": -0.46}]}, "structure": {"cell": {"a": 6.098, "c": 12.204}, "sites": [["Ag", "2a", 0, 0, 0], ["Cu", "2b", 0, 0, 0.5], ["Zn", "2c", 0, 0.5, 0.25], ["Ge", "2d", 0, 0.5, 0.75], ["Te", "8g", 0.2345, 0.2393, 0.6236]], "relaxed_in": "r²SCAN+rVV10", "starting_structure": "a calculated one from the Open Quantum Materials Database", "slab": {"atoms": 24, "thickness_A": 16.4, "surface_cell": {"a": 6.1, "b": 7.47, "gamma": 114.1}}}, "ground_state": {"method": "r²SCAN+rVV10", "program": "dft", "energy_above_hull_meV_per_atom": 25, "magnetic_order": "none"}, "notes_on_the_results": {"notes": ["The crystal has next to no gap, but the slab has one of 0.51 eV, and its Fermi level is taken at the middle of that. So its levels are unreliable, and aren't given as values.", "Relaxing moves Ge atoms by up to 1.5 Å, so the values are of a face that has rearranged, and may no longer end as it was cut.", "Another cut of this face gives 0.48 J/m², as the mean of its two sides."]}, "run_times": {"this_property": ["The learned potential PET-OMat, first guess at the structure, which DFT may not use (8 atoms): 14 s on 4 vCPUs (AMD EPYC).", "The learned potential PET-OMat, screening and relaxations of candidate slabs, 4 runs (at most 112 atoms): from 52 s (1 face) to 7.0 min (14 faces) on 16 vCPUs (AMD EPYC), summing to 11 min.", "r²SCAN+rVV10 relaxation in a fixed cell, 7 runs (cell with vacuum): from 91 s (24 atoms, 25 k-points, 5 steps) to 7.3 min (48 atoms, 20 k-points, 10 steps) on 16 vCPUs (AMD EPYC), summing to 27 min.", "r²SCAN+rVV10 single point, 12 runs: from 57 s (8 atoms, 1,024 k-points) to 4.3 min (48 atoms, 40 k-points, cell with vacuum) on 16 vCPUs (AMD EPYC), summing to 31 min.", "r²SCAN+rVV10 single point with band energies, 4 runs (cell with vacuum): from 2.9 min (24 atoms, 72 k-points, bands at 20 k-points) to 7.4 min (48 atoms, 45 k-points, bands at 17 k-points) on 16 vCPUs (AMD EPYC), summing to 21 min.", "Together these used 24 vCPU-hours.", "These runs were for 7 cuts of its faces together."]}}